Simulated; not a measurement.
{"formula": "Ba2BiTaO6", "space_group": "Fm-3m", "property": "refractive index and optical absorption", "method": {"name": "r²SCAN with spin–orbit coupling, by independent particles, with the shift that would give HSE06's gap without the coupling, and without excitons, local fields or phonons", "program": "dft", "known_error": "In our tests it missed 15 measured gaps of compounds of Tl, Pb or Bi by 0.4 eV on average, mostly too low, and eight refractive indices were 4% too high."}, "notes": ["Each transition is smeared by 0.1 eV, which limits how well an onset is placed.", "The onsets share the error of HSE06's gap. In our tests on 25 oxides of early transition metals to which it gave 2 to 4 eV, HSE06 missed the measured gap, mostly an edge of absorption, by 0.4 eV on average, and was usually too wide.", "The remaining notes are on the crystal's structure and ground state.", "A real form can lie above another if it is made at high pressure or temperature. DFT can also misrank two forms, as r²SCAN puts rutile above anatase, and hcp Co above bcc.", "With spin–orbit coupling a gap in r²SCAN is usually too narrow, so it needn't be nearer the real one than the gap without."], "caution": "The crystal's structure or ground state is in some doubt; see the notes after the results.", "values": {"refractive_index_at_long_wavelengths": 2.22, "electronic_permittivity": 4.92, "refractive_index_at_589_nm": 2.31, "abbe_number": 15, "onset_of_direct_absorption_at_1_per_μm_eV": 3.03, "onset_above_band_gap_eV": 0.0, "onset_of_direct_absorption_at_10_per_μm_eV": 3.61, "direct_absorption_at_589_nm_per_μm": 0, "efficiency_of_an_ideal_solar_cell_0.5_μm_thick_by_direct_absorption_percent": 4.0}, "structure": {"cell": {"a": 8.605}, "sites": [["Ba", "8c", 0.25, 0.25, 0.25], ["Bi", "4a", 0, 0, 0], ["Ta", "4b", 0.5, 0.5, 0.5], ["O", "24e", 0.2692, 0, 0]], "relaxed_in": "r²SCAN", "starting_structure": "a calculated one from the Materials Project"}, "ground_state": {"method": "r²SCAN", "program": "dft", "energy_above_hull_meV_per_atom": 25, "magnetic_order": "none"}, "notes_on_the_results": {"notes": ["Every transition is moved up by 0.72 eV, which without the coupling would make the least direct gap 3.72 eV, as in HSE06. The coupling narrows r²SCAN's least direct gap by 0.69 eV, to 2.31 eV, which the shift makes 3.03 eV. It narrows r²SCAN's band gap by 0.69 eV, and the same change turns the 3.72 eV in HSE06 into 3.03 eV.", "Up to 10 eV, the mean ε₂, smoothed, has peaks of 2.0 at 3.9 eV, 4.9 at 5.6 eV, 7.7 at 6.6 eV and 4.9 at 9.0 eV.", "Sunlight (AM1.5G) offers 1.7 mA/cm² above the band gap of 3.03 eV, of which a film 500 nm thick on a mirror, with no reflection at its front, absorbs 1.6. With only the radiative loss of a perfect absorber with that gap, a film's efficiency would be 4.0%.", "Without the coupling, by the same functional and shift, absorption would reach 1 per μm at 3.81 eV, which is 0.09 eV above its band gap of 3.72 eV; the index at 589 nm would be 2.25; the Abbe number would be 22.7; a film's efficiency would be 0.3%.", "The remaining notes are on the crystal's structure and ground state.", "Another structure of this formula, one from the Materials Project in space group C2/m, lies 15 meV per atom below the crystal.", "Without spin–orbit coupling, a wide gap in r²SCAN of an oxide of Bi is typically within about 10% of the measured edge of absorption."]}, "run_times": {"this_property": ["HSE06 single point with band energies (10 atoms, 4×4×4 k-mesh, bands at 1 k-point): 15 s on 16 vCPUs (AMD EPYC).", "r²SCAN+SOC single point with band energies (10 atoms, 4×4×4 k-mesh, with a search for the band edges over many further k-points): 8 s on 16 vCPUs (AMD EPYC).", "r²SCAN+SOC single point with independent-particle optics (10 atoms, 5×5×5 k-mesh, 30×30×30 k-mesh for the optics, 98 empty bands): 36 min on 16 vCPUs (AMD EPYC).", "r²SCAN single point with independent-particle optics (10 atoms, 5×5×5 k-mesh, 30×30×30 k-mesh for the optics, 49 empty bands): 1.7 min on 16 vCPUs (AMD EPYC).", "r²SCAN single point with independent-particle optics (10 atoms, 5×5×5 k-mesh, 49 empty bands): 1.7 min on 4 vCPUs (AMD EPYC).", "Together these used 10 vCPU-hours."]}}